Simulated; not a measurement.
{"formula": "MnIrZn2", "space_group": "I4/mmm", "property": "magnetocrystalline anisotropy and orbital moments", "method": {"name": "r²SCAN with spin–orbit coupling, in the projected form, by second variation, summed by tetrahedra", "program": "dft", "known_error": "On 20 ferromagnetic metals in our tests, given their measured structures and orders, it had the measured easy direction for 16 and the anisotropy constant within a factor of two for 10, but another order can reverse its sign. r²SCAN has no unique form for spins that can tilt. On 60 random magnets with small cells, in the DFT code but with smearing, older PAW data and coarser k-meshes, the spin–orbit part in its multicollinear form, which we trust less, differed from the projected form's by a median of 21%, and had the other sign for 6. In the projected form, second variation came within 10% of self-consistent runs for 56 of the 58 of those that had both."}, "notes": ["The anisotropy field is 2K/M, the magnetic hardness is √(K/μ₀M²), and the bound on the energy product is for a coercivity as large as that field.", "With so heavy an element, second variation can be a third off a self-consistent result.", "The anisotropy is for 0 K, and includes the dipolar energy. We haven't tested the orbital moments against measurements.", "The remaining notes are on the crystal's structure and ground state.", "r²SCAN can give a metal moments that are too large, or that the real one lacks, and can choose the wrong order."], "values": {"anisotropy_constant_MJ_per_m3": 2.62, "anisotropy_energy_meV_per_magnetic_atom": 0.9, "easy_axis": "c", "direction_is_clear_of_the_k_point_error": true, "anisotropy_field_T": 7.3, "magnetic_hardness_parameter": 2.02, "bound_on_the_energy_product_kJ_per_m3": 161, "spin_magnetisation_T": 0.9, "orbital_moments_μB": {"spins along c": {"Mn": 0.032, "Ir": 0.031, "Zn": 0.0}, "spins along a": {"Mn": 0.024, "Ir": 0.055, "Zn": -0.002}}}, "structure": {"cell": {"a": 3.819, "c": 7.567}, "sites": [["Mn", "2a", 0, 0, 0], ["Ir", "2b", 0, 0, 0.5], ["Zn", "4d", 0, 0.5, 0.25]], "relaxed_in": "r²SCAN", "starting_structure": "a calculated one from the Alexandria database"}, "ground_state": {"method": "r²SCAN", "program": "dft", "energy_above_hull_meV_per_atom": 0, "magnetic_order": "ferromagnetic"}, "notes_on_the_results": {"notes": ["Spin–orbit coupling is added to the collinear state by second variation. In r²SCAN the spin moments within atomic spheres are Mn 3.90, Ir 0.34 μB. The magnetic atoms are taken to be those of Mn.", "The easy axis is c. Spins at right angles to it, along a, cost 0.90 meV per magnetic atom more, so K = 2.62 MJ/m³, to within about 0.34 from the k-points and how they are summed.", "In meV per magnetic atom, the energy along a less that along c is made of +0.94 from spin–orbit coupling in second variation with smearing, −0.01 from removing the smearing and −0.02 from the dipolar fields between the atoms (without a sample's shape). Half the change in each element's spin–orbit energy is Mn +0.28, Ir +0.85, Zn +0.02. That splits what two elements cause together equally between them, and would add up to the first part if second order were exact.", "Orbital moments are means over a site's atoms, projected on orthogonalised (Löwdin) atomic orbitals, in second variation, and positive where parallel to the atom's spin.", "The dipolar part is summed over the spin density of the run without spin–orbit coupling. It leaves out each atom's field on itself, taking an atom to be all the points that lie nearest to it.", "In its projected form, r²SCAN sees the spin density only along the direction that is being tested, so a tilt of the spins away from that direction has no exchange field.", "The finest k-mesh has 23,328 points. The directions' energies are summed on it by tetrahedra, which have no smearing but converge more slowly with the k-mesh. The density, the spin and orbital moments and the elements' shares have a Gaussian smearing of 0.1 eV. The PAW data and the cutoff, of 627 eV, are the defaults of the DFT code."]}, "run_times": {"this_property": ["r²SCAN single point (4 atoms, 864 k-points, spin-polarised): 13 s on 4 vCPUs (Intel Xeon).", "NumPy and SciPy, dipolar sum over the spin density: 2 s on 4 vCPUs (Intel Xeon).", "r²SCAN single point with force-theorem magnetic anisotropy, continued from the converged state, 2 runs (4 atoms, 864 k-points, spin-polarised): 90 s (6,912-point k-mesh for the non-self-consistent bands) and 2.9 min (23,328-point k-mesh for the non-self-consistent bands) on 4 vCPUs (Intel Xeon).", "Together these used 19 vCPU-minutes."]}}